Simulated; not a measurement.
{"formula": "Mg3Ag", "space_group": "P6_3cm", "property": "electric field gradients and quadrupole couplings", "method": {"name": "r²SCAN", "program": "dft", "known_error": "In our tests on 74 crystals, 83 quadrupole couplings of various elements lay typically 10% from the measured ones, and within 25% four times in five, though small ones can be far off."}, "notes": ["The gradients are for atoms at rest. Vzz is the tensor's principal value of largest size. A coupling is the size of eQVzz/h, for the isotope's tabulated quadrupole moment Q (Stone, IAEA, INDC(NDS)-0833, 2021). A site's number counts its element's sites in the structure's order."], "caution": "Some of these results are doubtful; see the notes after them.", "structure": {"cell": {"a": 8.165, "c": 8.575}, "sites": [["Mg", "2a", 0, 0, 0], ["Mg", "4b", "1/3", "2/3", 0.1322], ["Mg", "6c", 0.2814, 0, 0.2467], ["Mg", "6c", 0.3741, 0, 0.9053], ["Ag", "6c", 0.3289, 0, 0.5754]], "relaxed_in": "r²SCAN", "starting_structure": "a calculated one from the Alexandria database"}, "values": {"sites": {"Mg1": {"Vzz_1e21_V_per_m2": 1.62, "asymmetry": 0.0, "Vzz_axis": "along c", "isotope": "25Mg", "quadrupole_coupling_size_MHz": 7.78, "highest_NQR_line_MHz": 2.33}, "Mg2": {"Vzz_1e21_V_per_m2": 2.0, "asymmetry": 0.0, "Vzz_axis": "along c", "isotope": "25Mg", "quadrupole_coupling_size_MHz": 9.62, "highest_NQR_line_MHz": 2.89}, "Mg3": {"Vzz_1e21_V_per_m2": 1.16, "asymmetry": 0.48, "Vzz_axis": "at 89° to its shortest bond (to Ag)", "isotope": "25Mg", "quadrupole_coupling_size_MHz": 5.57, "highest_NQR_line_MHz": 1.6}, "Mg4": {"Vzz_1e21_V_per_m2": -1.12, "asymmetry": 0.9, "Vzz_axis": "at 31° to its shortest bond (to Ag)", "isotope": "25Mg", "quadrupole_coupling_size_MHz": 5.38, "highest_NQR_line_MHz": 1.45}, "Ag": {"Vzz_1e21_V_per_m2": -2.3, "asymmetry": 0.41}}}, "ground_state": {"method": "r²SCAN", "program": "dft", "energy_above_hull_meV_per_atom": 5, "magnetic_order": "none"}, "notes_on_the_results": {"notes": ["At Ag, a coarser mesh of k-points may change the gradient by up to a quarter, or by 0.04 × 10²¹ V/m² where it is small.", "Where the asymmetry is near 1, Vzz's sign and axis say little."]}, "run_times": {"this_property": ["r²SCAN single point with electric field gradients, 2 runs (24 atoms): 16 s (8×8×8 k-mesh) and 22 s (6×6×6 k-mesh) on 16 vCPUs."]}}